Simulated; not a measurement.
{"formula": "Sc3AgC", "space_group": "R-3c", "property": "plasma frequency and Fermi velocity", "method": {"name": "r²SCAN", "program": "The DFT code and BoltzTraP2 26.3.1", "known_error": "In our tests on 28 metals, its plasma frequencies missed the measured ones by 13% in the median and were mostly too high, most of all in the magnets Fe and FeSn, at 1.7 and 2.6 times the measured."}, "notes": ["BoltzTraP2 interpolated the bands from 344 irreducible k-points. The sums over the Fermi surface are at 300 K, without spin–orbit coupling. The plasma frequency is Drude's, unscreened. All electrons are taken to have one mean free path λ, which isn't calculated. Correlations that make electrons heavier are left out.", "These are the figures of the magnetic order that is given, and can change much with that order."], "caution": "The crystal's structure or ground state is in some doubt; see the notes after the results.", "values": {"plasma_frequency_eV": 2.14, "rms_fermi_velocity_1e5_m_per_s": 1.9, "resistivity_times_mean_free_path_1e-16_ohm_m2": 23.4, "lowest_plasma_frequency_eV": 1.89, "highest_plasma_frequency_eV": 2.57, "resistivity_times_mean_free_path_along_best_axis_1e-16_ohm_m2": 16.7, "resistivity_times_mean_free_path_along_worst_axis_1e-16_ohm_m2": 29.2, "spin_polarisation_of_current_percent": 22}, "structure": {"cell": {"a": 6.354, "c": 15.646}, "sites": [["Sc", "18e", 0.4457, 0, 0.25], ["Ag", "6a", 0, 0, 0.25], ["C", "6b", 0, 0, 0]], "relaxed_in": "r²SCAN", "starting_structure": "a calculated one from the Alexandria database"}, "ground_state": {"method": "r²SCAN", "program": "dft", "energy_above_hull_meV_per_atom": 0, "magnetic_order": "ferromagnetic", "kind_of_order_is_decided_in_this_method": false}, "notes_on_the_results": {"notes": ["The plasma frequency is 1.89 eV in the ab plane and 2.57 along c, with a root mean square of 2.14.", "The resistivity times λ is 29.2 × 10⁻¹⁶ Ω m² in the ab plane and 16.7 along c, with a harmonic mean of 23.4.", "The mean plasma frequency is 1.67 eV for the majority spin and 1.34 eV for the minority spin, which add in squares. In these sums the two spins have 0.44 and 0.45 states per eV and atom, with root-mean-square velocities of 2.12 and 1.67 × 10⁵ m/s. With one relaxation time, the current's spin polarisation is 22%, in favour of the majority spin.", "The remaining notes are on the crystal's structure and ground state.", "The magnetic order is undecided, since the lowest states are too close to rank with confidence. DFT often gives a metal weak moments that the real one lacks, so this one's may not be real."]}, "run_times": {"this_property": ["r²SCAN single point with band energies, 5 runs (10 atoms, 8×8×8 k-mesh, spin-polarised): from 15 s (bands at 49 k-points) to 34 s (bands at 320 k-points) on 16 vCPUs, summing to 2.2 min.", "BoltzTraP2, band interpolation and Boltzmann transport, 3 runs (10 atoms, 12 bands): from 5 s (49 irreducible k-points) to 5 s (344 irreducible k-points) on 4 vCPUs (Intel Xeon), summing to 15 s.", "Together these used 36 vCPU-minutes."]}}